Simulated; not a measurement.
{"formula": "Li3NiFe3O8", "space_group": "R-3m", "property": "magnetic ground state among collinear orders", "method": {"name": "r²SCAN+U (U = 2.4 eV on Ni and 2.5 eV on Fe)", "program": "dft", "known_error": "On oxides and halides with a U in our tests, it told rightly whether a magnet has a net moment or is an antiferromagnet in 158 of 184, missed measured ordered moments by 0.3 μB on average, and gave an order to 10 of 11 that really have none. Its competing phases and elements may have used any of our builds. Put on one zero, their energies agreed within 0.13 meV per atom in nine of ten, but about one magnetic run in fifty ended in another state."}, "notes": ["The moments are spins alone, and a site's is that within a sphere whose radius is about 0.4 of its atom's shortest bond.", "A label such as O1 counts that element's sites, in the structure's order.", "In our tests on oxides, the gap in r²SCAN with a U missed measured ones by 0.5 eV on average, and was about as often too wide as too narrow."], "caution": "Some of these results are doubtful; see the notes after them.", "values": {"magnetic_order": "antiferromagnetic", "kind_of_order_is_decided_in_this_method": true, "net_moment_μB_per_formula_unit": 0.0, "site_moments_μB": {"Ni": [0.06, -0.06], "Fe": [3.99, -3.99], "O1": [0.33, -0.33], "O2": [0.22, -0.22]}, "list_of_orders": [{"order": "the ground state's order (spins opposed in none of the Fe–Fe pairs at 2.93 Å, none at 5.07 Å and all at 5.09 Å)", "energy_meV_per_magnetic_atom": -2.8}, {"order": "parallel spins", "energy_meV_per_magnetic_atom": 0}, {"order": "spins opposed in 1/3 of the Fe–Fe pairs at 2.93 Å, 2/3 at 5.07 Å and 1/3 at 5.09 Å", "energy_meV_per_magnetic_atom": 1.5}, {"order": "spins opposed in 2/3 of the Fe–Fe pairs at 2.93 Å, 1/3 at 5.07 Å and 1/3 at 5.09 Å", "energy_meV_per_magnetic_atom": 11.1}]}, "structure": {"cell": {"a": 5.851, "c": 14.414}, "sites": [["Li", "9d", 0.5, 0, 0.5], ["Ni", "3a", 0, 0, 0], ["Fe", "9e", 0.5, 0, 0], ["O", "6c", 0, 0, 0.2569], ["O", "18h", 0.1548, 0.8452, 0.0724]], "relaxed_in": "r²SCAN+U (U = 2.4 eV on Ni and 2.5 eV on Fe)", "starting_structure": "a calculated one from the Materials Project"}, "ground_state": {"method": "r²SCAN+U", "program": "dft", "energy_above_hull_meV_per_atom": 44}, "notes_on_the_results": {"notes": ["By their coarse meshes of k-points, the list's energies can be several meV off.", "Spins are parallel out to 5.07 Å, and opposed in all of the Fe–Fe pairs at 5.09 Å and in none at 5.85 Å. The spins form alternating (001) layers, 4.8 Å apart.", "This is the lowest state found from eight collinear starts. The list's distances and energies, per Fe, are from rougher runs with fewer k-points, on the structure relaxed from parallel spins. With the full k-points, and relaxed only where that promised a gain, this state lies 2.8 meV per Fe below parallel spins. Relaxing this order promised next to no gain, so its structure is the one to which the parallel start relaxed. The list leaves out further states, from +11.7 up."]}}